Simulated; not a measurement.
{"formula": "EuB6", "space_group": "Pm-3m", "property": "the elastic constants, and the bulk, shear and Young's moduli, in a hybrid", "method": {"name": "small strains in a hybrid, starting from the crystal as relaxed in B3LYP", "program": "dft", "run_in": "B3LYP", "as_run": ["The DFT code strained the relaxed crystal in B3LYP. Its stresses aren't corrected for its coarse k-mesh, since r²SCAN may not hold this insulator's state."], "in_general": "The crystal is strained slightly along each independent direction, in the hybrid that relaxed it and its own magnetic order. Each cell's atoms are relaxed on a coarse k-mesh, and r²SCAN's change of stress on a fine one corrects for that, except in a magnetic or correlated insulator, or where a strain nearly closes r²SCAN's gap. The moduli are Hill's means at 0 K. The DFT code relaxes the crystal and each strained cell's atoms, and gives the stresses. Our own scripts combine them and fit the constants."}, "caution": "Some of these results are doubtful; see the notes after them.", "structure": {"cell": {"a": 4.186}, "sites": [["Eu", "1a", 0, 0, 0], ["B", "6f", 0.2035, 0.5, 0.5]], "relaxed_in": "B3LYP", "starting_structure": "a measured one from the Crystallography Open Database"}, "values": {"bulk_modulus_in_GPa": 150, "shear_modulus_in_GPa": 115, "Young's_modulus_in_GPa": 274}, "notes_on_the_results": {"notes": ["The DFT code strained the relaxed crystal in B3LYP. Its stresses aren't corrected for its coarse k-mesh, since r²SCAN may not hold this insulator's state.", "Elastic constants in GPa (atoms relaxed under strains of about 1%): C₁₁ = 427, C₁₂ = 10.8, C₄₄ = 75.3.", "A polycrystal, by Hill's mean: bulk modulus 150 GPa, shear modulus 115 GPa, Young's modulus 274 GPa, Poisson's ratio 0.19."]}, "run_times": {"this_calculation": ["B3LYP relaxation in a fixed cell for the elastic constants, 3 runs (7 atoms, 256 k-points, spin-polarised): from 47 s (3 steps) to 3.5 min (5 steps) on 16 vCPUs (AMD EPYC), summing to 6.3 min."]}}